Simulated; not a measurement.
{"formula": "NaSn3SbTe5", "space_group": "R3m", "property": "Mössbauer parameters", "of": {"nucleus": "119Sn"}, "method": {"name": "r²SCAN+rVV10", "program": "dft", "known_error": "In our tests its isomer shifts missed 27 measured ones by 0.12 mm/s on average, and its splittings were typically a quarter off, and too large for tin(II)."}, "notes": ["The parameters are for atoms at rest. Velocities are for the γ ray of 23.87 keV. The splitting has the sign of eQVzz, for the excited level's tabulated quadrupole moment Q of −132 mb (Stone, IAEA, INDC(NDS)-0833, 2021). A site's number counts its element's sites in the structure's order.", "The isomer shift is against CaSnO₃ or SnO₂, from the density at the nucleus by a straight line that is fitted to the measured shifts of 27 sites. How well it ranks similar crystals hasn't been tested.", "Spin–orbit coupling is left out, which can move the gradients at and beside Sn, Sb and Te. In our tests it moved some heavy elements' by next to nothing, and Bi's in Bi₂Se₃ by over half.", "The remaining notes are on the crystal's structure and ground state.", "Without spin–orbit coupling, a narrow gap in r²SCAN+rVV10 of a compound of Sb, Te, Hg or Tl can be too wide as well as too narrow.", "With spin–orbit coupling a gap in r²SCAN+rVV10 is usually too narrow, so it needn't be nearer the real one than the gap without."], "values": {"sites": {"Sn1": {"isomer_shift_mm_per_s": 3.42, "quadrupole_splitting_mm_per_s": 0.11, "Vzz_1e21_V_per_m2": -1.33, "asymmetry": 0, "Vzz_axis": "along c"}, "Sn2": {"isomer_shift_mm_per_s": 3.53, "quadrupole_splitting_mm_per_s": 0.13, "Vzz_1e21_V_per_m2": -1.58, "asymmetry": 0, "Vzz_axis": "along c"}, "Sn3": {"isomer_shift_mm_per_s": 3.45, "quadrupole_splitting_mm_per_s": 0.13, "Vzz_1e21_V_per_m2": -1.58, "asymmetry": 0, "Vzz_axis": "along c"}}, "mean_isomer_shift_mm_per_s": 3.47}, "structure": {"cell": {"a": 4.427, "c": 56.178}, "sites": [["Na", "3a", 0, 0, 0], ["Sn", "3a", 0, 0, 0.1985], ["Sn", "3a", 0, 0, 0.3974], ["Sn", "3a", 0, 0, 0.7977], ["Sb", "3a", 0, 0, 0.5999], ["Te", "3a", 0, 0, 0.1017], ["Te", "3a", 0, 0, 0.2977], ["Te", "3a", 0, 0, 0.5021], ["Te", "3a", 0, 0, 0.7014], ["Te", "3a", 0, 0, 0.9022]], "relaxed_in": "r²SCAN+rVV10", "starting_structure": "a calculated one, made by putting other elements into a structure from the Materials Project or the Crystallography Open Database and relaxing it with the learned potential PET-OMat"}, "ground_state": {"method": "r²SCAN+rVV10", "program": "dft", "energy_above_hull_meV_per_atom": 2, "magnetic_order": "none"}, "notes_on_the_results": {"notes": ["By Löwdin's projections, Sn1's valence shell holds 1.86 s and 2.01 p electrons, of which the p orbital along the axis of Vzz holds 0.69 electrons, and the two across it 0.66 each on average; Sn2's valence shell holds 1.88 s and 1.94 p electrons, of which the p orbital along the axis of Vzz holds 0.67 electrons, and the two across it 0.63 each on average; Sn3's valence shell holds 1.87 s and 1.99 p electrons, of which the p orbital along the axis of Vzz holds 0.69 electrons, and the two across it 0.65 each on average. These counts move charge from anions to cations, so they compare only between sites with like neighbours, and to about 0.03 electron. In our tests an imbalance of under 0.2 electron followed the gradient poorly. In a few test crystals an s electron was worth about +3.6 mm/s of shift, and a p electron −0.4."]}, "run_times": {"this_property": ["r²SCAN+rVV10 single point with electric field gradients (10 atoms, 169 k-points): 78 s on 4 vCPUs (Intel Xeon).", "r²SCAN+rVV10 single point (10 atoms, 169 k-points): 1.7 min on 4 vCPUs (Intel Xeon).", "Together these used 12 vCPU-minutes."]}}